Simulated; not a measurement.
{"formula": "Cs3Rb2NaAs2", "space_group": "P3m1", "property": "refractive index and optical absorption", "method": {"name": "r²SCAN+rVV10 by independent particles, moved to HSE06's gap, without excitons, local fields, phonons or spin–orbit coupling", "program": "dft", "known_error": "In our tests on 54 crystals with direct gaps over 1.2 eV, it missed the refractive index measured below the gap by 3% on average, while Abbe numbers were about a quarter too high, and absorption near the edge was often only half the measured."}, "caution": "The crystal's structure or ground state is in some doubt; see the notes after the results.", "values": {"refractive_index_at_long_wavelengths": 2.72, "electronic_permittivity": 7.37, "refractive_index_at_589_nm": 3.14, "refractive_index_at_589_nm_by_polarisation": {"across c": 2.81, "along c": 3.71}, "birefringence_at_long_wavelengths": 0.103, "birefringence_at_589_nm": 0.9, "abbe_number": null, "onset_of_direct_absorption_at_1_per_μm_eV": 0.76, "onset_above_band_gap_eV": 0.34, "onset_of_direct_absorption_at_10_per_μm_eV": 1.54, "direct_absorption_at_589_nm_per_μm": 37, "efficiency_of_an_ideal_solar_cell_0.5_μm_thick_by_direct_absorption_percent": 8.6}, "structure": {"cell": {"a": 6.05, "c": 10.755}, "sites": [["Cs", "1a", 0, 0, 0], ["Cs", "1a", 0, 0, 0.3381], ["Cs", "1b", "1/3", "2/3", 0.5187], ["Rb", "1c", "2/3", "1/3", 0.1492], ["Rb", "1c", "2/3", "1/3", 0.7028], ["Na", "1b", "1/3", "2/3", 0.8734], ["As", "1a", 0, 0, 0.6762], ["As", "1b", "1/3", "2/3", 0.1512]], "relaxed_in": "r²SCAN+rVV10", "starting_structure": "a calculated one from the Open Quantum Materials Database"}, "ground_state": {"method": "r²SCAN+rVV10", "program": "dft", "energy_above_hull_meV_per_atom": 63, "magnetic_order": "none"}, "notes_on_the_results": {"notes": ["Every transition is moved up by 0.26 eV, which makes the least direct gap 0.67 eV, as in HSE06. The band gap in HSE06 is 0.41 eV, and without phonons nothing is absorbed between the two.", "The transition across r²SCAN+rVV10's least direct gap, at Γ, is weak: its Kane energy 2|p|²/m is 0.82 eV, as a mean over polarisations (0.25 across c and 2.0 along c). That is summed over the 3 transitions within about 0.03 eV of the lowest. The first transition at that point whose mean Kane energy is 1 eV or more lies 0.30 eV higher.", "Some polarisation reaches 1 per μm at 0.69 eV, and at 0.96 eV all of them do, a spread of 0.27 eV. By axis, it is first reached at 0.96 eV across c and 0.69 eV along c.", "Up to 8 eV, the mean ε₂, smoothed by 0.1 eV, has peaks of 7.9 at 2.4 eV and 5.4 at 3.0 eV.", "Light of 589 nm lies above the direct gap, so the index there is the real part of a complex one, which we haven't tested and which can change fast with the wavelength. The mean index doesn't rise from 656 nm to 486, where it is 2.80 and 2.25, so it has no Abbe number.", "Sunlight (AM1.5G) offers 66.9 mA/cm² above the band gap of 0.41 eV, of which a film 500 nm thick on a mirror, with no reflection at its front, absorbs 56.7 by direct transitions. With only the radiative loss of a perfect absorber with that gap, a film's efficiency would be 8.6%.", "The onsets share the error of HSE06's gap. In our tests on 27 semiconductors to which it gave under 1 eV, HSE06 missed the measured gap by 0.2 eV on average.", "The remaining notes are on the crystal's structure and ground state.", "In r²SCAN+rVV10, a gap as narrow as this crystal's is often half the real one, or less."]}, "run_times": {"this_property": ["HSE06 single point with band energies, 2 runs (8 atoms, 75 k-points): 89 s (bands at 6 k-points) and 90 s (bands at 4 k-points) on 16 vCPUs (Intel Xeon).", "r²SCAN+rVV10 single point with independent-particle optics (8 atoms, 144 k-points, 99 bands, k·p interpolation between the k-points): 87 s on 4 vCPUs (Intel Xeon).", "r²SCAN+rVV10 single point with independent-particle optics (8 atoms, 144 k-points, 1 k-point for the optics, 12 empty bands): 57 s on 4 vCPUs (Intel Xeon).", "Together these used 57 vCPU-minutes."]}}